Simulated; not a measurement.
{"formula": "Cs2BeCrS4", "space_group": "Fddd", "property": "magnetic ground state among collinear orders", "method": {"name": "r²SCAN+rVV10", "program": "dft", "known_error": "On insulators without a U in our tests, it told rightly whether a magnet has a net moment or is an antiferromagnet in 124 of 135, missed measured ordered moments by 0.4 μB on average, and gave an order to 9 of 22 that really have none. Its competing phases and elements may have used any of our builds. Put on one zero, their energies agreed within 0.13 meV per atom in nine of ten, but about one magnetic run in fifty ended in another state."}, "notes": ["The moments are spins alone, and a site's is that within a sphere whose radius is about 0.4 of its atom's shortest bond.", "Without a U, the gap in r²SCAN+rVV10 of a compound with moments on an open d shell can be several times too narrow."], "caution": "Some of these results are doubtful; see the notes after them.", "structure": {"origin_choice": 2, "cell": {"a": 5.477, "b": 13.528, "c": 24.367}, "sites": [["Cs", "16g", 0.125, 0.125, 0.4486], ["Be", "8a", 0.125, 0.125, 0.125], ["Cr", "8b", 0.125, 0.125, 0.625], ["S", "32h", 0.1194, 0.2888, 0.3264]], "relaxed_in": "r²SCAN+rVV10", "starting_structure": "a calculated one from the Alexandria database"}, "values": {"magnetic_order": "antiferromagnetic", "kind_of_order_is_decided_in_this_method": true, "net_moment_μB_per_formula_unit": 0.0, "site_moments_μB": {"Cr": [1.76, -1.76]}, "list_of_orders": [{"order": "the ground state's order (spins opposed in all of the Cr–Cr pairs at 5.48 Å, 3/4 at 7.10 Å and half at 7.30 Å)", "energy_meV_per_magnetic_atom": -8.5}, {"order": "spins opposed in all of the Cr–Cr pairs at 5.48 Å, 1/4 at 7.10 Å and half at 7.30 Å", "energy_meV_per_magnetic_atom": -8.0}, {"order": "parallel spins", "energy_meV_per_magnetic_atom": 0}, {"order": "spins opposed in none of the Cr–Cr pairs at 5.48 Å, half at 7.10 Å and all at 7.30 Å", "energy_meV_per_magnetic_atom": 0.3}]}, "ground_state": {"method": "r²SCAN+rVV10", "program": "dft", "energy_above_hull_meV_per_atom": 17}, "notes_on_the_results": {"notes": ["By their coarse meshes of k-points, the list's energies can be several meV off.", "Spins are opposed in all of the Cr–Cr pairs at 5.48 Å and in 3/4 at 7.10 Å. The spins form (111) layers 1.2 to 3.7 Å apart, two up and two down.", "This is the lowest state found from seven collinear starts. The list's distances and energies, per Cr, are from rougher runs with fewer k-points, on the structure relaxed from parallel spins. With the full k-points, and relaxed only where that promised a gain, this state lies 8.4 meV per Cr below parallel spins. Relaxing this order promised next to no gain, so its structure is the one to which the parallel start relaxed. The list leaves out further states, from +0.4 up."]}}